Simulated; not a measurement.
{"material": "amorphous Si₅₂B₂₉P₁₉ oxide", "nominal_atomic_percent": {"B": 9.83, "O": 66.1, "P": 6.44, "Si": 17.63}, "how_its_cells_were_made": "The learned potential PET-MAD-S 1.6 cooled 6 melts of about 99 atoms (starting temperature 4300 to 4500 K) at 120 K/ps, with its pressure corrected to DFT's, to 45% of their starting temperature, and then to 300 K in a few ps. VASP, in r²SCAN+rVV10 without spin, then relaxed each glass's atoms and volume at 0 K. Springs kept the hot anions from pairing. So fast a quench leaves more disorder than a real glass has, and the composition may really crystallise or unmix.", "cell": "Number 3 of 6. One cell's values scatter about the glass's.", "atoms_in_the_cell": {"B": 10, "O": 66, "P": 6, "Si": 18}, "structure": {"method": "A learned potential's quench, last relaxed in r²SCAN+rVV10 by our DFT code.", "cubic_cell_side_angstrom": 11.244, "positions_angstrom": {"B": [[8.55, 0.97, 11.23], [8.1, 2.44, 7.86], [4.49, 0.16, 7.74], [1.83, 8.35, 2.28], [7.08, 4.23, 3.15], [2.06, 10.46, 0.94], [0.02, 10.27, 5.83], [7.94, 10.0, 10.85], [5.64, 7.42, 5.97], [6.44, 8.16, 10.8]], "O": [[1.04, 8.47, 9.74], [5.6, 7.46, 0.4], [1.35, 9.36, 1.55], [4.48, 6.23, 9.6], [3.28, 10.73, 1.92], [2.72, 10.79, 4.44], [8.82, 8.38, 5.38], [4.93, 3.39, 6.23], [3.58, 8.58, 8.96], [1.25, 0.4, 0.83], [7.71, 10.19, 6.92], [5.13, 2.25, 1.13], [0.58, 5.91, 0.22], [7.8, 10.32, 9.54], [10.66, 6.66, 9.34], [5.09, 10.65, 3.72], [6.22, 4.97, 2.41], [6.72, 3.76, 4.37], [0.31, 2.56, 8.62], [7.48, 8.82, 0.11], [8.66, 6.25, 3.91], [4.1, 5.41, 0.97], [3.9, 3.79, 2.91], [2.68, 10.12, 10.95], [3.53, 10.75, 6.98], [9.13, 2.97, 8.53], [2.95, 7.52, 0.03], [8.57, 10.91, 0.41], [10.63, 5.39, 2.28], [9.99, 10.69, 5.65], [0.46, 9.02, 5.46], [2.7, 3.62, 7.67], [9.28, 5.94, 6.42], [6.82, 6.76, 5.77], [7.5, 1.26, 8.19], [2.6, 7.41, 5.47], [1.24, 4.94, 9.32], [10.22, 4.25, 4.6], [10.11, 7.61, 1.08], [2.48, 1.56, 10.09], [1.12, 7.12, 2.32], [0.3, 4.49, 6.92], [2.95, 8.42, 3.09], [0.24, 6.42, 5.18], [8.36, 4.02, 2.67], [7.57, 3.11, 6.75], [7.68, 10.53, 4.35], [6.75, 1.12, 2.63], [6.23, 1.32, 5.21], [0.33, 2.54, 11.09], [6.19, 8.16, 9.44], [5.77, 11.08, 0.61], [4.42, 1.52, 7.92], [10.19, 4.39, 10.23], [5.04, 7.31, 7.18], [0.94, 11.18, 6.29], [2.79, 1.77, 5.89], [7.44, 1.78, 0.36], [2.41, 2.53, 1.18], [10.29, 8.9, 8.19], [3.78, 1.44, 3.28], [5.54, 10.7, 8.21], [0.99, 7.4, 7.52], [9.51, 1.51, 10.49], [5.02, 8.11, 4.95], [4.11, 6.18, 3.59]], "P": [[6.24, 1.12, 1.12], [3.68, 11.15, 3.29], [11.11, 6.66, 1.51], [0.02, 5.44, 10.11], [0.07, 7.99, 8.65], [1.62, 1.71, 0.03]], "Si": [[6.48, 0.28, 4.0], [4.29, 6.61, 11.18], [4.84, 7.58, 8.73], [6.38, 2.89, 5.68], [4.62, 5.15, 2.48], [2.48, 0.2, 5.96], [8.55, 9.94, 5.6], [1.07, 7.6, 5.88], [10.33, 2.69, 9.74], [9.47, 4.96, 3.35], [10.62, 5.21, 5.84], [1.17, 3.79, 8.08], [2.6, 8.73, 10.23], [3.72, 2.6, 6.95], [3.66, 7.55, 4.26], [8.37, 6.85, 5.39], [3.76, 2.49, 2.02], [7.15, 10.94, 8.24]]}}, "density": {"method": "The volume that VASP's r²SCAN+rVV10 gave after the learned potential's quench.", "known_error": "It was 4% from the measured density (root mean square) in 45 oxide glasses and dense films.", "g_per_cm3": 2.17}, "thermal_conductivity": {"method": "Calculated by the harmonic theory of Allen and Feldman, in r²SCAN+rVV10 without spin, by our plane-wave PAW DFT code. That relaxed the cell's atoms again at its volume, to 0.003 eV/Å, and found its force constants by perturbation theory, at 500 eV and Γ. They were interpolated to 4×4×4 wavevectors, with the long-ranged forces of the Born charges. A mode's diffusivity sums its couplings to the others by the heat flux, and we gave that sum's delta function a Gaussian's standard deviation of 1.7 meV, which is four spacings of the lower half of the modes. The modes have Bose–Einstein statistics, and the structure is frozen at every temperature. Anharmonicity, the long free paths of sound waves, any electrons' heat and a film's interfaces are left out.", "known_error": "It usually reads low, and it failed its check on films. For about 55 bulk oxide glasses at room temperature, it gave a median 0.8 of the measured value, and 0.65 to 1.1 for eight in ten. About a quarter of those were measured as diffusivities, which we multiplied by our own heat capacities. For 19 oxide and nitride films the median was 0.8 too, but that range was 0.5 to 1.6, and it predicted the changes between one laboratory's films no better than assuming none. In–Zn and In–Ga–Zn oxides read 0.45 to 0.75, and no oxide of Hf or Zr could be checked. Other temperatures are nearly unchecked, and the cold values can be much lower still, as Si₃N₄'s was at 100 K.", "cautions": ["Some of these results are doubtful; see the notes after them."], "at_300_k_w_per_m_k": 0.711, "along_x_y_and_z_at_300_k_w_per_m_k": [0.847, 0.616, 0.671], "by_temperature_w_per_m_k": {"100 K": 0.359, "150 K": 0.488, "200 K": 0.583, "250 K": 0.655, "300 K": 0.711, "400 K": 0.792, "500 K": 0.845, "600 K": 0.881}, "notes_on_the_results": {"cautions": ["In this cell, some interpolated modes away from Γ are imaginary, and are left out."]}}, "dielectric_response": {"method": "Perturbation theory in r²SCAN+rVV10 by our DFT code, on a shifted 2×2×2 mesh, with the ions' part from the harmonic modes at Γ. One soft mode can dominate that part in a cell.", "known_error": "These weren't themselves checked against measurements. In 356 oxide cells both constants were a median 2% above those of a method in VASP, whose static constant erred by about 25% against measured oxides. That one was 1.6 to 1.8 times too high for five of nine films with much La or Zr, and only 0.4 to 0.6 of the four highest measured constants, those of Nb₂O₅, SrTa₂O₆, LaLuO₃ and a bismuth borate.", "electronic_dielectric_constant": 2.16, "static_dielectric_constant": 3.91, "mean_born_charges_e": {"B": 2.3, "O": -1.55, "P": 3.41, "Si": 3.26}}, "run_times": ["r²SCAN+rVV10 relaxation, perturbation theory with a field and Allen–Feldman sums in our DFT code (100 atoms): 383 s on 16 vCPUs (AMD EPYC)."]}